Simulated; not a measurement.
{"formula": "BaIr", "space_group": "P6_3/mmc", "property": "orbital make-up of the electronic states", "method": {"name": "r²SCAN+rVV10, with Löwdin's projections of the states", "program": "our DFT code", "known_error": "In our tests on 61 crystals, our DFT code and VASP agreed within 0.05 eV on a centre and 1 point on a share nine times in ten, but another choice of orbitals often changes a share by 10 to 60% of itself, and typically moves a centre by 0.1 eV, or by 0.3 for an early metal's d and 0.7 for a metal's p."}, "notes": ["Our DFT code projects the states on free atoms' orbitals, made orthogonal by Löwdin's method, and our own script averages over energy, so counts and shares are approximate.", "A shell's centre is the mean energy of the middle 80% of its filled states, over all its element's atoms, and its marks are the means around their 10% and 90% points. Its count includes its share of the bonds, so a formally empty shell has one too.", "Energies are from the Fermi level, and states are counted down to −12 eV, or −17 for Ba 5p. A shell may have gaps between its marks, so its centre is a mean and needn't be a level. Weight in a distant band can pull a mark far out, and the centre too.", "Densities of states are of both spins, and are converged to about 5%, except beside narrow peaks and in dips. Those at the Fermi level are averaged over about 0.1 eV, so beside a steep edge they take in its tail.", "The rest of the states lies in shells that aren't named, such as most elements' outer s, or in no orbital, as between the atoms. Most metals' empty p shells aren't projected on, so their neighbours' counts and shares take in part of that weight.", "The empty d shell of Ba is projected on for the shares, and not for the counts.", "The d shell of Ba is wide enough to take in part of the neighbours' states, so its weight at the Fermi level can be too high.", "These states are calculated without spin–orbit coupling, which would split Ba 5p and Ir 5d.", "The remaining notes are on the crystal's structure and ground state.", "The magnetic orders were compared without spin–orbit coupling, which is strong on Ir, and can change which is lowest.", "r²SCAN+rVV10 can give a metal moments that are too large, or that the real one lacks, and can choose the wrong order."], "values": {"filled_shells": {"Ba 5p": {"electrons_per_atom": 6.0, "centre_eV": -13.77, "lower_mark_eV": -14.0, "upper_mark_eV": -13.6}, "Ir 5d": {"electrons_per_atom": 8.2, "centre_eV": -2.72, "lower_mark_eV": -4.5, "upper_mark_eV": -0.7}}, "states_at_the_fermi_level_per_eV_per_atom": 0.66, "mean_states_per_eV_per_atom_in_ranges_from_the_fermi_level": {"−1.5 to 0 eV": 1.0, "−0.3 to 0 eV": 0.71, "0 to 0.3 eV": 0.69, "0 to 1.5 eV": 0.79}, "shares_at_the_fermi_level_percent": {"Ir 5d": 62, "Ba 5d": 25, "the rest": 13}, "states_at_the_fermi_level_per_eV_per_atom_of_its_element": {"Ba 5d": 0.33, "Ir 5d": 0.83}}, "structure": {"cell": {"a": 4.372, "c": 17.178}, "sites": [["Ba", "4f", "1/3", "2/3", 0.6264], ["Ir", "2b", 0, 0, 0.25], ["Ir", "2c", "1/3", "2/3", 0.25]], "relaxed_in": "r²SCAN+rVV10", "starting_structure": "a calculated one from the Alexandria database"}, "ground_state": {"method": "r²SCAN+rVV10", "program": "our DFT code", "energy_above_hull_meV_per_atom": 38, "magnetic_order": "ferromagnetic"}, "notes_on_the_results": {"notes": ["Within 1.5 eV of the Fermi level the density of states, per eV and atom and averaged over about 0.1 eV, is highest (1.45) at −1.40 eV. Within 1.5 eV of the Fermi level it is lowest (0.60) at +1.45 eV.", "The remaining notes are on the crystal's structure and ground state.", "Another structure of this formula, one built by analogy with a form of BaPt, in space group P6_3/mmc too but with its atoms arranged differently, lies 17 meV per atom below the crystal."]}, "run_times": {"this_property": ["Our DFT code, r²SCAN+rVV10 single point with density of states, 2 runs (8 atoms, 243 k-points, 1,156-point k-mesh for the density of states, spin-polarised): 39 to 64 s each on 16 vCPUs.", "Of these, the runs added for the analysis of the shells (methods run: r²SCAN+rVV10) used 17 vCPU-minutes.", "Of these, the runs added for the analysis of the Fermi level (methods run: r²SCAN+rVV10) used 10 vCPU-minutes.", "A calculation may also rest on runs that weren't added for it."]}}